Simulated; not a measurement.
{"formula": "Zr3Co3Si", "space_group": "C2/m", "property": "altermagnetism and spin splitting", "method": {"name": "r²SCAN", "program": "dft", "known_error": "Its classing of a given order agreed with a second analysis for all 137 antiferromagnets in our tests, so it is as sure as the calculated order and structure."}, "notes": ["These values belong to the calculated collinear order, which may well not be the real one, and another order would have others.", "The remaining notes are on the crystal's structure and ground state.", "r²SCAN puts the magnetic metals Cr, Fe and Co too low in energy beside many of their compounds, so one that has been made can seem unstable, most of all where that element is among its competing phases.", "r²SCAN can give a metal moments that are too large, or that the real one lacks, and can choose the wrong order."], "structure": {"cell": {"a": 9.945, "b": 3.296, "c": 14.219, "beta": 106.88}, "sites": [["Zr", "4i", -0.0065, 0, 0.3779], ["Zr", "4i", 0.108, 0, 0.9254], ["Zr", "4i", 0.232, 0, 0.2187], ["Co", "4i", 0.3415, 0, 0.4724], ["Co", "4i", 0.3848, 0, 0.9257], ["Co", "4i", 0.4909, 0, 0.7695], ["Si", "4i", 0.2867, 0, 0.6277]], "relaxed_in": "r²SCAN", "starting_structure": "a calculated one from the Alexandria database"}, "values": {"is_altermagnet": false, "largest_spin_moment_within_a_sphere_μB": 1.35}, "ground_state": {"method": "r²SCAN", "program": "dft", "energy_above_hull_meV_per_atom": 125, "magnetic_order": "antiferromagnetic"}, "notes_on_the_results": {"notes": ["In the calculated order, spins are parallel out to 2.63 Å, and opposed in all of the Co1–Co1 pairs at 2.73 Å and in none at 3.02 Å. An element's sites are numbered as they come in the structure. The real crystal's pattern can be another.", "It isn't an altermagnet, since a translation takes one spin's atoms to the other's, which makes the two spins' bands the same at every k-point. None of the orders that were searched is one."]}}